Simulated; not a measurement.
{"formula": "MnNbO3", "space_group": "P-1", "property": "electronic permittivity and Born charges", "method": {"name": "HSE06 perturbation theory, with the ions held, on the structure from r²SCAN+U (U = 1.7 eV on Mn), in its magnetic order", "program": "dft", "known_error": "In our tests of HSE06 on 15 magnetic insulators, beside four in which it gave no value or didn't finish, the electronic permittivity was typically 6% from the measured one, and no crystal's mean error was much over 10%, except in two compounds of Eu, whose values were 20 and 51% too high."}, "notes": ["The indices and the reflectance, at normal incidence, hold well below the gap and above the vibrations, and the polarisability is by Clausius and Mossotti's relation. A single permittivity is a mean over directions, and the single index and the reflectance follow from the mean electronic permittivity. The principal indices are listed lowest first, and the birefringence is their spread.", "Tensors have x along a and y in the plane of a and b, and a Born tensor is that of the atom at its site's listed position, with a row for each direction of the field. An element's sites are numbered in the structure's order.", "The structure's stability wasn't tested in HSE06.", "The remaining notes are on the crystal's structure and ground state.", "In our tests on oxides, the gap in r²SCAN with a U missed measured ones by 0.5 eV on average, and was about as often too wide as too narrow.", "r²SCAN+U can choose the wrong magnetic order, or give one to a crystal that really has none."], "caution": "Some of these results are doubtful; see the notes after them.", "values": {"electronic_permittivity": 5.58, "refractive_index": 2.36, "principal_refractive_indices": [2.174, 2.305, 2.587], "birefringence": 0.412, "reflectance_below_the_gap": 0.164, "electronic_polarisability_Å3_per_formula_unit": 8.48, "electronic_permittivity_tensor": [[6.21, 0.65, 0.1], [0.65, 5.7, 0.28], [0.1, 0.28, 4.82]], "born_charges_e": [{"site": "Mn", "mean": 2.65, "tensor": [[2.35, -0.15, -0.05], [0.02, 2.57, 0.18], [-0.09, -0.04, 3.01]]}, {"site": "Nb", "mean": 4.37, "tensor": [[4.2, -1.02, -0.22], [-0.96, 5.05, 0.57], [-0.35, 0.53, 3.86]]}, {"site": "O1", "mean": -2.62, "tensor": [[-3.55, 1.1, -0.21], [0.24, -1.86, -0.75], [-0.32, -0.57, -2.46]]}, {"site": "O2", "mean": -2.53, "tensor": [[-1.65, -0.43, 0.57], [0.4, -3.81, -0.79], [0.7, -0.82, -2.12]]}, {"site": "O3", "mean": -1.87, "tensor": [[-1.36, 0.5, -0.1], [0.29, -1.95, 0.8], [0.06, 0.9, -2.29]]}]}, "structure": {"cell": {"a": 5.137, "b": 5.236, "c": 5.702, "alpha": 66.43, "beta": 64.26, "gamma": 61.34}, "sites": [["Mn", "2i", 0.1391, 0.1501, 0.0726], ["Nb", "2i", 0.3667, 0.3608, 0.4639], ["O", "2i", 0.0463, 0.4727, 0.2626], ["O", "2i", 0.2795, 0.9327, 0.7204], ["O", "2i", 0.4455, 0.7447, 0.2351]], "relaxed_in": "r²SCAN+U (U = 1.7 eV on Mn)", "starting_structure": "a calculated one from the Open Quantum Materials Database"}, "ground_state": {"method": "r²SCAN+U", "program": "dft", "energy_above_hull_meV_per_atom": 43, "magnetic_order": "antiferromagnetic"}, "notes_on_the_results": {"notes": ["Where the gap without exact exchange is narrow or closed, as it is here, HSE06's electronic permittivity can be far off.", "The remaining notes are on the crystal's structure and ground state.", "The crystal's relaxation began in space group R-3 with 10 atoms in the primitive cell, and didn't keep that symmetry."]}, "run_times": {"this_property": ["HSE06 single point (10 atoms, 80 k-points, spin-polarised): 46 s on 16 vCPUs (AMD EPYC).", "HSE06 DFPT permittivity and Born charges with their ground state (10 atoms, 80 k-points, further k-points of its own for the field's response, spin-polarised): 5.2 min on 32 vCPUs (AMD EPYC).", "Together these used 3.0 vCPU-hours."]}}